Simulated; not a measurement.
{"series": "On β-ZrF₄(100) with one added ZrF₄ unit, a reagent hands one Cl to one Zr atom that has 2 already, and leaves with one of the surface's halogen atoms", "what_changes": "the reagent", "about": "These values are gathered from the members' own records, and the series may have further members that aren't given here. A pair of members is compared in the methods that have both. The methods disagree on it if two put it in opposite orders, each by more than any stated margin, and it's otherwise too close to tell if one is within that margin. Signs are counted likewise. A percentage is null where the mean size is within the margin. Agreement between methods doesn't show that they're right.", "quantities": [{"quantity": "the adsorption energy, in eV", "methods_and_checks": ["A model of a step in thermal atomic layer etching. Materials and reagents are varied systematically, so this pair needn't be a known or workable etch. A star marks what is bound to the surface. Each gas is the one written molecule, though some would condense or form dimers, as those of Al and Ga do strongly. Plane-wave PAW DFT on slabs in the DFT code, with no zero-point terms. A learned potential proposed the structures, r²SCAN+rVV10 converged them, and any other method is a single point on those. This sort missed our check against the temperatures at which chlorosilanes begin to exchange Cl for F on fluoride powders, which tests only an order. Over 14 cases, the path's highest point over the free reagent in r²SCAN+rVV10 put 16 of 22 like pairs (73%) in the measured order, where the mark was 75% and chance gives 50%. No other reagent or sort of surface was tested. Si(CH₃)₄, which doesn't react, lay above SiCl₄ on 5 of the 5 fluorides that have both values, where the mark was 5 of 6. No single step's measured barrier was found. RPBE has no dispersion term, so can put a state that dispersion binds, as it does a large adsorbed molecule, far too high. The methods' agreement is therefore also counted without it. A search with twice the effort and another seed led DFT to a highest saddle or a product over 0.1 eV lower in 8 of 28 repeated cases (by up to 1.19 eV), and to another sort of outcome in 3. On bare oxides alone, it found a lower one in 4 of 7. "], "members": [{"member": "AlCl(CH₃)₂", "note": "F* + AlCl(CH₃)₂ → Cl* + AlF(CH₃)₂. The gas is bound as an adduct, by its Al to the surface's F. The forms with several ligands are from one search alone. Its own record lists a doubt.", "r²SCAN+rVV10": -1.75, "HSE06-D3(BJ)": -1.67, "rev-vdW-DF2": -1.42, "RPBE": -0.42, "ωB97M-V": -1.72}, {"member": "SiCl₄", "note": "F* + SiCl₄ → Cl* + SiFCl₃. The forms with several ligands are from one search alone. Its own record lists a doubt.", "r²SCAN+rVV10": -0.6, "HSE06-D3(BJ)": -0.59, "rev-vdW-DF2": -0.39, "RPBE": 0.77, "ωB97M-V": -0.64}, {"member": "TiCl₄", "note": "F* + TiCl₄ → Cl* + TiFCl₃. The gas is bound as an adduct, by its Ti to the surface's F. The forms with several ligands are from one search alone. Its own record lists a doubt.", "r²SCAN+rVV10": -0.93, "HSE06-D3(BJ)": -0.86, "rev-vdW-DF2": -0.53, "RPBE": 1.05, "ωB97M-V": -0.96}], "agreement": {"margin": 0.03, "all methods but RPBE": {"on_each_member's_sign": {"agree": 3, "disagree": 0}, "on_each_pair's_order": {"agree": 3, "disagree": 0}}, "all methods": {"on_each_member's_sign": {"agree": 1, "disagree": 2}, "on_each_pair's_order": {"agree": 2, "disagree": 1}}, "HSE06-D3(BJ) against r²SCAN+rVV10": {"on_each_member's_sign": {"agree": 3, "disagree": 0}, "on_each_pair's_order": {"agree": 3, "disagree": 0}, "mean_difference": 0.0533, "mean_absolute_difference_as_percent_of_the_mean_size": 4.9, "mean_absolute_difference_in_changes_between_members_as_percent_of_their_mean_size": 6.1}, "rev-vdW-DF2 against r²SCAN+rVV10": {"on_each_member's_sign": {"agree": 3, "disagree": 0}, "on_each_pair's_order": {"agree": 3, "disagree": 0}, "mean_difference": 0.313, "mean_absolute_difference_as_percent_of_the_mean_size": 28.7, "mean_absolute_difference_in_changes_between_members_as_percent_of_their_mean_size": 16.5}, "ωB97M-V against r²SCAN+rVV10": {"on_each_member's_sign": {"agree": 3, "disagree": 0}, "on_each_pair's_order": {"agree": 3, "disagree": 0}, "mean_difference": -0.0133, "mean_absolute_difference_as_percent_of_the_mean_size": 3.0, "mean_absolute_difference_in_changes_between_members_as_percent_of_their_mean_size": 6.1}, "RPBE against r²SCAN+rVV10": {"on_each_member's_sign": {"agree": 1, "disagree": 2}, "on_each_pair's_order": {"agree": 2, "disagree": 1}, "mean_difference": 1.56, "mean_absolute_difference_as_percent_of_the_mean_size": 142.7, "mean_absolute_difference_in_changes_between_members_as_percent_of_their_mean_size": 56.5}}}, {"quantity": "the reaction energy, in eV", "methods_and_checks": ["A model of a step in thermal atomic layer etching. Materials and reagents are varied systematically, so this pair needn't be a known or workable etch. A star marks what is bound to the surface. Each gas is the one written molecule, though some would condense or form dimers, as those of Al and Ga do strongly. Plane-wave PAW DFT on slabs in the DFT code, with no zero-point terms. A learned potential proposed the structures, r²SCAN+rVV10 converged them, and any other method is a single point on those. This sort missed our check against the temperatures at which chlorosilanes begin to exchange Cl for F on fluoride powders, which tests only an order. Over 14 cases, the path's highest point over the free reagent in r²SCAN+rVV10 put 16 of 22 like pairs (73%) in the measured order, where the mark was 75% and chance gives 50%. No other reagent or sort of surface was tested. Si(CH₃)₄, which doesn't react, lay above SiCl₄ on 5 of the 5 fluorides that have both values, where the mark was 5 of 6. No single step's measured barrier was found. RPBE has no dispersion term, so can put a state that dispersion binds, as it does a large adsorbed molecule, far too high. The methods' agreement is therefore also counted without it. A search with twice the effort and another seed led DFT to a highest saddle or a product over 0.1 eV lower in 8 of 28 repeated cases (by up to 1.19 eV), and to another sort of outcome in 3. On bare oxides alone, it found a lower one in 4 of 7. "], "members": [{"member": "AlCl(CH₃)₂", "note": "F* + AlCl(CH₃)₂ → Cl* + AlF(CH₃)₂. The forms with several ligands are from one search alone. The surface after is in the lowest form that was found with the ligand on that atom, and not the path's own. Its own record lists a doubt.", "r²SCAN+rVV10": 0.07, "rev-vdW-DF2": 0.01, "RPBE": 0.1, "HSE06-D3(BJ)": -0.01, "ωB97M-V": 0.08}, {"member": "SiCl₄", "note": "F* + SiCl₄ → Cl* + SiFCl₃. The forms with several ligands are from one search alone. The surface after is in the lowest form that was found with the ligand on that atom, and not the path's own. Its own record lists a doubt.", "r²SCAN+rVV10": -0.25, "rev-vdW-DF2": -0.23, "RPBE": -0.15, "HSE06-D3(BJ)": -0.3, "ωB97M-V": -0.23}, {"member": "TiCl₄", "note": "F* + TiCl₄ → Cl* + TiFCl₃. The forms with several ligands are from one search alone. The surface after is in the lowest form that was found with the ligand on that atom, and not the path's own. Its own record lists a doubt.", "r²SCAN+rVV10": 0.07, "rev-vdW-DF2": 0.04, "RPBE": 0.06, "HSE06-D3(BJ)": 0.0, "ωB97M-V": 0.05}], "agreement": {"margin": 0.03, "all methods but RPBE": {"on_each_member's_sign": {"agree": 1, "disagree": 0, "too_close_to_tell": 2}, "on_each_pair's_order": {"agree": 2, "disagree": 0, "too_close_to_tell": 1}}, "all methods": {"on_each_member's_sign": {"agree": 1, "disagree": 0, "too_close_to_tell": 2}, "on_each_pair's_order": {"agree": 2, "disagree": 0, "too_close_to_tell": 1}}, "rev-vdW-DF2 against r²SCAN+rVV10": {"on_each_member's_sign": {"agree": 2, "disagree": 0, "too_close_to_tell": 1}, "on_each_pair's_order": {"agree": 2, "disagree": 0, "too_close_to_tell": 1}, "mean_difference": -0.0233, "mean_absolute_difference_as_percent_of_the_mean_size": 28.2, "mean_absolute_difference_in_changes_between_members_as_percent_of_their_mean_size": 25.0}, "HSE06-D3(BJ) against r²SCAN+rVV10": {"on_each_member's_sign": {"agree": 1, "disagree": 0, "too_close_to_tell": 2}, "on_each_pair's_order": {"agree": 2, "disagree": 0, "too_close_to_tell": 1}, "mean_difference": -0.0667, "mean_absolute_difference_as_percent_of_the_mean_size": 51.3, "mean_absolute_difference_in_changes_between_members_as_percent_of_their_mean_size": 9.4}, "ωB97M-V against r²SCAN+rVV10": {"on_each_member's_sign": {"agree": 3, "disagree": 0}, "on_each_pair's_order": {"agree": 2, "disagree": 0, "too_close_to_tell": 1}, "mean_difference": 0.00333, "mean_absolute_difference_as_percent_of_the_mean_size": 12.8, "mean_absolute_difference_in_changes_between_members_as_percent_of_their_mean_size": 12.5}, "RPBE against r²SCAN+rVV10": {"on_each_member's_sign": {"agree": 3, "disagree": 0}, "on_each_pair's_order": {"agree": 2, "disagree": 0, "too_close_to_tell": 1}, "mean_difference": 0.04, "mean_absolute_difference_as_percent_of_the_mean_size": 35.9, "mean_absolute_difference_in_changes_between_members_as_percent_of_their_mean_size": 34.4}}}]}